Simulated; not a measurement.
{"formula": "Li3BO3", "space_group": "P2_1/c", "property": "doping limits", "method": {"name": "r²SCAN supercells of the charged native defects, at one k-point, corrected for their size, and set against HSE06's band edges", "program": "VASP 6.6.1, with our DFT code for the band edges and the permittivity, and pydefect 0.10.1 for the correction", "known_error": "Where two crystals' limits differed by 0.75 eV or more, the one with the lower value had reached the higher measured carrier density in 26 of 26 p-type pairs, mostly against three oxides, and 36 of 47 n-type ones, and in wide gaps the limits can be too hopeful by 0.7 eV or more."}, "notes": ["The limits are from vacancies of Li, B and O; the vacancy of a whole BO₃ ion; interstitial Li, B and O; the antisites O on Li, O on B, Li on O, B on O and B on Li. Net charges are in brackets, with any spin. With its electrons paired, each is taken at its usual charges, or, if it has none, at growing charges of both signs, up to one that is too great for it, and beyond 4 only as far as its ions' full charges lead. Unpaired electrons are tried where one of those states has a level for them. A listed state needn't be the defect's stable one anywhere in the gap, and at a high charge may include carriers that the host traps beside it. No molecular ion was calculated as an interstitial. The supercell has 112 atoms, and its images lie 9.5 Å apart. There, at one mean-value k-point, away from Γ, VASP relaxed 132 defect structures with PBEsol, and then, with r²SCAN, each defect's best at each charge that it held. A relaxation stops, often at its first step in the second functional, once it is predicted to gain under 4 meV more in the first or 8 meV in the second, and that gain is counted. One that runs out of steps may have up to 50 meV left. The size correction (after Kumagai and Oba) uses a static permittivity of 5.3 to 8.5 by axis.", "A limit is the Fermi level at which the first of these native defects costs nothing, and says nothing of whether a dopant dissolves or is shallow.", "The remaining notes are on the crystal's structure and ground state.", "The gap in r²SCAN is typically 20 to 30% too narrow, by our tests."], "caution": "Some of these results are doubtful; see the notes after them.", "values": {"host_band_gap_eV": 7.27, "p_type_limit_above_valence_band_eV": 1.1, "n_type_limit_below_conduction_band_eV": 1.67, "growth_for_these_limits": "the best for each doping", "are_only_lower_bounds": true}, "structure": {"cell": {"a": 3.24, "b": 9.143, "c": 8.272, "beta": 101}, "sites": [["Li", "4e", 0.0087, 0.2324, 0.4826], ["Li", "4e", 0.2239, 0.0231, 0.8879], ["Li", "4e", 0.4076, 0.5729, 0.8671], ["B", "4e", 0.302, 0.1861, 0.2458], ["O", "4e", 0.1363, 0.1736, 0.7215], ["O", "4e", 0.2725, 0.0935, 0.1118], ["O", "4e", 0.4728, 0.1375, 0.4015]], "relaxed_in": "r²SCAN", "starting_structure": "a measured one from the Crystallography Open Database"}, "ground_state": {"method": "r²SCAN", "program": "our DFT code", "energy_above_hull_meV_per_atom": 0, "magnetic_order": "none"}, "notes_on_the_results": {"notes": ["Aligned by the mean electrostatic potential, HSE06's valence-band top lies 0.88 eV below r²SCAN's, and its conduction-band bottom 0.26 eV above r²SCAN's, whose gap is 6.13 eV with the supercell's settings. The chemical potentials are bounded by the crystal's competing phases, calculated in our DFT code with r²SCAN at 0 K, and by O₂ at 1000 K and 1 bar, with free energies from CODATA and the NIST-JANAF tables. Any lower form of its own formula is ignored.", "p-type limit: 1.10 eV, counted from the valence-band top into the gap. With the Fermi level there, interstitial Li (+) costs nothing. This is in the growth that favours p-type doping most, with chemical potentials, counted from the elements at 0 K, of −2.80 eV for Li, −5.25 eV for B and −1.10 eV for O, in equilibrium with O₂ gas at 1000 K and 1 bar and solid LiBO₂ from the Materials Project.", "In that growth, with the Fermi level at the valence-band top, the formation energies, in the order in which the donors would pin it, are −1.10 eV for interstitial Li (+), −1.21 eV for B on Li (2+), −0.84 eV for Li on O (3+), −0.50 eV for the O vacancy (2+), −0.53 eV for the BO₃ vacancy (3+), −0.07 eV for interstitial B (3+), 1.72 eV for Li on O (2+, spin 1/2), 2.17 eV for the BO₃ vacancy (2+, spin 1/2), 4.73 eV for B on O (4+, spin 1/2), 4.67 eV for B on O (3+), 3.66 eV for interstitial B (2+, spin 1/2), 2.27 eV for the O vacancy (+, spin 1/2), 6.66 eV for B on O (2+, spin 1/2), 3.41 eV for O on Li (+), 3.73 eV for B on Li (+, spin 1/2), 4.14 eV for O on B (+), 4.57 eV for Li on O (+) and 10.00 eV for B on O (+). Where a defect costs more at a greater charge, by these energies it never takes that charge with the Fermi level in the gap. For a lower form of B on O (3+) and B on O (5+) there is only a rough estimate from PBEsol, by which each would pin the Fermi level later. Interstitial Li (+) has 6 O at 2.05 to 2.32 Å and 6 Li at 2.21 to 2.34 Å.", "n-type limit: 1.67 eV, counted from the conduction-band bottom into the gap. With the Fermi level there, the Li vacancy (−) costs nothing. This is in the growth that favours n-type doping most, with chemical potentials, counted from the elements at 0 K, of −0.38 eV for Li, −0.24 eV for B and −5.19 eV for O, in equilibrium with solid LiB₃ from the Materials Project and solid Li₂O from the Materials Project.", "In that growth, with the Fermi level at the conduction-band bottom, the formation energies, in the order in which the acceptors would pin it, are −1.67 eV for the Li vacancy (−), −2.72 eV for O on Li (3−), −1.47 eV for interstitial O (2−), −2.11 eV for the B vacancy (3−), 0.30 eV for O on B (5−), 0.47 eV for B on O (2−, spin 1/2), 1.01 eV for B on O (3−), 1.80 eV for O on B (4−, spin 1/2), 1.16 eV for O on Li (2−, spin 1/2), 1.80 eV for Li on O (3−), 1.28 eV for the B vacancy (2−, spin 1/2), 2.20 eV for Li on O (2−, spin 1/2), 3.41 eV for O on B (3−), 2.17 eV for B on O (−), 2.71 eV for interstitial O (−, spin 1/2), 2.88 eV for Li on O (−), 6.78 eV for O on B (2−, spin 1/2), 5.02 eV for O on Li (−) and 10.33 eV for O on B (−). Where a defect costs more at a greater charge, by these energies it never takes that charge with the Fermi level in the gap. For a lower form of O on B (3−) there is only a rough estimate from PBEsol, by which it would pin the Fermi level later. Around the Li vacancy (−), its 4 nearest O (at first 1.94 Å away) move about 0.15 Å outwards.", "HSE06 often falls short in a gap this wide. DD-RSH-CAM, a hybrid whose exact exchange follows the crystal's screening in r²SCAN, puts the band edges 10.0 eV apart, by our DFT code and without spin–orbit coupling. In oxides that is often 0.5 eV or more too wide. With its edges in place of HSE06's, the same defects would give a p-type limit of 3.10 eV and an n-type limit of 2.40 eV. That can't be trusted across so large a difference, but the limits from HSE06 are probably too hopeful.", "O on Li (3+), O on Li (2+), O on B (3+) and O on B (2+) are left out, since each doesn't hold that charge here, and takes electrons from the valence band or from distant atoms. Whether a defect holds a charge was tested only in PBEsol or r²SCAN, so a state that is left out might be held with the Fermi level between r²SCAN's band edge and HSE06's."]}, "run_times": {"this_property": ["Our DFT code, r²SCAN single point (28 atoms, 48 k-points): 10 s on 4 vCPUs (AMD EPYC).", "Our DFT code, HSE06 single point (28 atoms, 20 k-points): 38 s on 16 vCPUs (AMD EPYC).", "Our DFT code, r²SCAN single point with band energies (28 atoms, 108 k-points, bands at 4 k-points): 7 s on 16 vCPUs (AMD EPYC).", "Our DFT code, r²SCAN DFPT Γ-point phonons, permittivity and Born charges with their ground state (28 atoms, 48 k-points, further k-points of its own for the field's response): 37 s on 16 vCPUs (AMD EPYC).", "pydefect, finite-size charge corrections, 169 runs: 2 to 4 s each on 4 vCPUs, summing to 6.6 min.", "Our DFT code, r²SCAN DFPT permittivity and Born charges with their ground state (28 atoms, 48 k-points, further k-points of its own for the field's response): 13 s on 16 vCPUs (AMD EPYC).", "Our DFT code, RPA@r²SCAN dielectric matrix at one q-point with its ground state (28 atoms, 3 k-points, 1,003 empty bands, 150 eV screening cutoff): 17 s on 16 vCPUs (AMD EPYC).", "Our DFT code, DD-RSH-CAM single point (28 atoms, 20 k-points): 40 s on 16 vCPUs (AMD EPYC).", "Its runs, timed or not, include those on the perfect crystal, and any on an element, but not those behind its hull of competing phases."]}}